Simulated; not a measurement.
{"formula": "BaGa4O7", "space_group": "Pmn2_1", "property": "Bader charges", "method": {"name": "r²SCAN, with Bader's analysis of the density", "program": "our DFT code", "known_error": "In our tests on over 100 crystals, our DFT code's and VASP's mean charges of an element differed by 0.01 e in the median, and by about 0.3 e at most, in perchlorates, where our DFT code's match a calculation with all the electrons."}, "notes": ["A Bader charge is not an oxidation state: in a salt it's usually smaller, and in an alloy it also counts how the atoms share the space.", "Our own script averages the atoms' charges, and gives any maximum of the density on a bond between two like atoms of a non-metal or metalloid to those atoms.", "The remaining notes are on the crystal's structure and ground state.", "The gap in r²SCAN is typically 20 to 30% too narrow, by our tests."], "structure": {"cell": {"a": 13.109, "b": 5.237, "c": 4.985}, "sites": [["Ba", "2a", 0, 0.1772, 0], ["Ga", "4b", 0.1172, 0.6782, 0.4955], ["Ga", "4b", 0.249, 0.1871, 0.4841], ["O", "2a", 0, 0.8244, 0.3799], ["O", "4b", 0.1265, 0.7232, 0.8597], ["O", "4b", 0.1282, 0.3399, 0.4109], ["O", "4b", 0.2319, 0.8505, 0.3551]], "relaxed_in": "r²SCAN", "starting_structure": "a calculated one from the Alexandria database"}, "values": {"mean_charges_e": {"Ba": 1.7, "Ga": 1.91, "O": -1.34}, "mean_basin_volumes_Å3": {"Ba": 26.7, "Ga": 8.7, "O": 15.6}}, "ground_state": {"method": "r²SCAN", "program": "our DFT code", "energy_above_hull_meV_per_atom": 37, "magnetic_order": "none"}, "notes_on_the_results": {"notes": ["The remaining notes are on the crystal's structure and ground state.", "The crystal lies 37 meV per atom above another structure of this formula, one built by analogy with a form of BaFe₄O₇, in space group P6_3/m."]}, "run_times": {"this_property": ["Our DFT code, r²SCAN single point with Bader charges (24 atoms, 100 k-points): 51 s on 4 vCPUs (AMD EPYC)."]}}